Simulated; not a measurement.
{"formula": "MgBe2Te3", "space_group": "Cc", "property": "electronic permittivity and Born charges", "method": {"name": "HSE06 perturbation theory, with the ions held, on the structure from r²SCAN+rVV10", "program": "dft", "known_error": "In our tests of HSE06 on 19 crystals without moments, the electronic permittivity was typically 2% from the measured one, and at worst 35% too low."}, "notes": ["Those differ slightly, which adds to the error of any difference between the runs, and can by itself fail a check.", "The indices and the reflectance, at normal incidence, hold well below the gap and above the vibrations, and the polarisability is by Clausius and Mossotti's relation. A single permittivity is a mean over directions, and the single index and the reflectance follow from the mean electronic permittivity. The principal indices are listed lowest first, and the birefringence is their spread.", "Tensors have x along a and y in the plane of a and b, and a Born tensor is that of the atom at its site's listed position, with a row for each direction of the field. An element's sites are numbered in the structure's order.", "The structure's stability wasn't tested in HSE06.", "The values leave out spin–orbit coupling.", "The remaining notes are on the crystal's structure and ground state.", "The gap in r²SCAN+rVV10 is typically 20 to 30% too narrow, by our tests.", "With spin–orbit coupling a gap in r²SCAN+rVV10 is usually too narrow, so it needn't be nearer the real one than the gap without."], "caution": "Some of these results are doubtful; see the notes after them.", "values": {"electronic_permittivity": 6.19, "refractive_index": 2.49, "principal_refractive_indices": [2.481, 2.485, 2.495], "birefringence": 0.014, "reflectance_below_the_gap": 0.182, "electronic_polarisability_Å3_per_formula_unit": 23.3, "electronic_permittivity_tensor": [[6.2, 0, 0.04], [0, 6.17, 0], [0.04, 0, 6.19]], "born_charges_e": [{"site": "Mg", "mean": 1.91, "tensor": [[1.91, 0.01, 0.07], [0.01, 1.98, -0.05], [0.06, 0, 1.85]]}, {"site": "Be1", "mean": 1.55, "tensor": [[1.61, -0.01, -0.19], [-0.06, 1.48, -0.01], [-0.19, -0.01, 1.55]]}, {"site": "Be2", "mean": 1.59, "tensor": [[1.54, 0, 0.17], [0.05, 1.61, 0.03], [0.17, 0.02, 1.62]]}, {"site": "Te1", "mean": -1.75, "tensor": [[-1.84, 0.12, -0.01], [0.11, -1.82, -0.07], [-0.05, -0.05, -1.6]]}, {"site": "Te2", "mean": -1.66, "tensor": [[-1.68, 0.13, -0.14], [0.1, -1.58, -0.09], [-0.12, 0, -1.74]]}, {"site": "Te3", "mean": -1.64, "tensor": [[-1.55, 0.02, 0.1], [0, -1.69, -0.04], [0.13, -0.01, -1.68]]}]}, "structure": {"cell": {"a": 7.219, "b": 12.614, "c": 7.152, "beta": 108.58}, "sites": [["Mg", "4a", 0, 0.0862, 0], ["Be", "4a", 0.0011, 0.4165, 0.9937], ["Be", "4a", 0.497, 0.2427, 0.9929], ["Te", "4a", 0.3554, 0.3986, 0.0976], ["Te", "4a", 0.3602, 0.233, 0.6262], ["Te", "4a", 0.4034, 0.08, 0.1295]], "relaxed_in": "r²SCAN+rVV10", "starting_structure": "a calculated one from the Alexandria database"}, "ground_state": {"method": "r²SCAN+rVV10", "program": "dft", "energy_above_hull_meV_per_atom": 45, "magnetic_order": "none"}, "notes_on_the_results": {"notes": ["The field's k-mesh was a little too coarse. So HSE06's response is corrected by two thirds of the change that r²SCAN shows from that mesh to a converged one, since HSE06's electronic permittivity changed by about that share in our tests. Uncorrected, the mean electronic permittivity is 6.03."]}, "run_times": {"this_property": ["HSE06 single point (12 atoms, 20 k-points): 27 s on 16 vCPUs (AMD EPYC).", "HSE06 DFPT permittivity and Born charges with their ground state (12 atoms, 20 k-points): 13 min on 16 vCPUs (AMD EPYC).", "r²SCAN DFPT permittivity and Born charges with their ground state (12 atoms, 20 k-points): 67 s on 16 vCPUs (AMD EPYC).", "r²SCAN DFPT permittivity and Born charges with their ground state (12 atoms, 60 k-points, further k-points of its own for the field's response): 4 s on one H100 GPU.", "Together these used 3.8 vCPU-hours and 4 s of an H100."]}}